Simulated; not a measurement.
{"formula": "LaCuF6", "space_group": "R-3", "property": "orbital make-up of the electronic states", "method": {"name": "r²SCAN, with Löwdin's projections of the states", "program": "our DFT code", "known_error": "In our tests on 61 crystals, our DFT code and VASP agreed within 0.05 eV on a centre and 1 point on a share nine times in ten, but another choice of orbitals often changes a share by 10 to 60% of itself, and typically moves a centre by 0.1 eV, or by 0.3 for an early metal's d and 0.7 for a metal's p."}, "notes": ["Our DFT code projects the states on free atoms' orbitals, made orthogonal by Löwdin's method, and our own script averages over energy, so counts and shares are approximate.", "A shell's centre is the mean energy of the middle 80% of its filled states, over all its element's atoms, and its marks are the means around their 10% and 90% points. Its count includes its share of the bonds, so a formally empty shell has one too.", "What a shell has below the lowest energy that is counted, as in the 2s bands of N, O and F, is left out, so its count can be short.", "Energies are from the valence-band top, and states are counted down to −12 eV. A shell may have gaps between its marks, so its centre is a mean and needn't be a level. Weight in a distant band can pull a mark far out, and the centre too.", "The shares of the highest filled and the lowest empty state are means over any states that are degenerate with them. Those within 0.3 eV can differ, since a flatter band nearby can outweigh that state.", "The rest of the states lies in shells that aren't named, such as most elements' outer s, or in no orbital, as between the atoms. Most metals' empty p shells aren't projected on, so their neighbours' counts and shares take in part of that weight.", "The d shell of La is wide enough to take in part of the neighbours' states, so its weight in the filled states can be too high.", "The f shell of La is empty in the free atom, so its count is mixed in from other states, and its weight in the filled states depends much on the projection.", "The remaining notes are on the crystal's structure and ground state.", "r²SCAN can choose the wrong magnetic order, or give one to a crystal that really has none."], "caution": "The crystal's structure or ground state is in some doubt; see the notes after the results.", "structure": {"cell": {"a": 5.213, "c": 14.712}, "sites": [["La", "3a", 0, 0, 0], ["Cu", "3b", 0, 0, 0.5], ["F", "18f", -0.021, 0.2811, 0.5752]], "relaxed_in": "r²SCAN", "starting_structure": "a calculated one from the Alexandria database"}, "values": {"filled_shells": {"La 5d": {"electrons_per_atom": 0.8, "centre_eV": -2.25, "lower_mark_eV": -4.0, "upper_mark_eV": -0.9}, "La 4f": {"electrons_per_atom": 0.2, "centre_eV": -1.43, "lower_mark_eV": -3.3, "upper_mark_eV": -0.5}, "Cu 3d": {"electrons_per_atom": 8.6, "centre_eV": -3.03, "lower_mark_eV": -5.1, "upper_mark_eV": -0.5}, "F 2p": {"electrons_per_atom": 5.5, "centre_eV": -1.68, "lower_mark_eV": -3.7, "upper_mark_eV": -0.6}}, "shares_within_0.3_eV_of_the_valence_band_top_percent": {"F 2p": 69, "Cu 3d": 26, "La 5d": 1, "La 4f": 1, "the rest": 3}, "shares_within_0.3_eV_of_the_conduction_band_bottom_percent": {"Cu 3d": 57, "F 2p": 37, "La 5d": 1, "La 4f": 1, "the rest": 3}, "shares_of_the_highest_filled_state_percent": {"F 2p": 69, "Cu 3d": 27, "La 4f": 1, "La 5d": 1, "the rest": 2}, "shares_of_the_lowest_empty_state_percent": {"Cu 3d": 58, "F 2p": 35, "La 5d": 2, "La 4f": 1, "the rest": 4}}, "ground_state": {"method": "r²SCAN", "program": "our DFT code", "energy_above_hull_meV_per_atom": 79, "magnetic_order": "antiferromagnetic"}, "notes_on_the_results": {"notes": ["The remaining notes are on the crystal's structure and ground state.", "Without a U, the gap in r²SCAN of a compound with moments on an open d shell can be several times too narrow."]}, "run_times": {"this_property": ["Our DFT code, r²SCAN single point with density of states (16 atoms, 6×6×6 k-mesh, 13×13×13 k-mesh for the density of states, spin-polarised): 86 s on 16 vCPUs (AMD EPYC)."]}}